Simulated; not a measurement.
{"formula": "Mg2HgZnS4", "space_group": "I-42m", "property": "Pockels effect", "method": {"name": "r²SCAN perturbation theory for χ⁽²⁾, the Raman tensors, the Born charges and the vibrations at Γ, in a clamped cell at 0 K and at low optical frequency", "program": "The DFT code, with our own scripts for combining those by Veithen, Gonze and Ghosez's formula", "known_error": "In our tests on ten bulk crystals with gaps over 1.5 eV in r²SCAN, a main entry was typically 16% from the measured one and 0.6 to 1.3 times it, but three or four times off against films of AlN and GaN, and other entries were rougher."}, "notes": ["r is in Voigt's notation, with x, y and z along a, b and c. Symmetry gives the entries that aren't listed, and all change sign in the inverted crystal.", "Each largest value is over all polarisations of the light and directions of the field. The field's sense, which isn't given, is the one that makes r positive, and its parts' signs follow that.", "A field E changes the refractive index n by −n³rE/2.", "A direction in square brackets is a lattice vector's.", "The tests that give the known error had no compound of Hg.", "The values leave out spin–orbit coupling.", "The remaining notes are on the crystal's structure and ground state.", "The gap in r²SCAN is typically 20 to 30% too narrow, by our tests."], "values": {"largest_r_pm_per_V": 4.2, "largest_n3r_pm_per_V": 49.8, "largest_n3r_over_the_permittivity_along_the_field_pm_per_V": 5.42, "of_the_largest_r": {"light_polarised": "along [110]", "field": "along c", "electrons_part_pm_per_V": 1.61, "ions_part_pm_per_V": 2.6, "clamped_permittivity_along_the_field": 9.19, "vibrations_that_give_most": [{"frequency_cm-1": 50, "part_pm_per_V": 2.15, "kinetic_energy": "47% on Hg, 34% on Zn and 16% on S"}, {"frequency_cm-1": 333, "part_pm_per_V": 0.69, "kinetic_energy": "60% on Mg and 39% on S"}]}, "r_pm_per_V": {"r63": 4.2, "r41": 2.93}, "electrons_parts_pm_per_V": {"r63": 1.61, "r41": 1.72}, "ions_parts_pm_per_V": {"r63": 2.6, "r41": 1.21}, "refractive_indices_for_light_polarised": {"across c": 2.28, "along c": 2.202}}, "structure": {"cell": {"a": 5.691, "c": 11.155}, "sites": [["Mg", "4d", 0, 0.5, 0.25], ["Hg", "2a", 0, 0, 0], ["Zn", "2b", 0, 0, 0.5], ["S", "8i", 0.2326, 0.2326, 0.374]], "relaxed_in": "r²SCAN", "starting_structure": "a calculated one from the Alexandria database"}, "ground_state": {"method": "r²SCAN", "program": "dft", "energy_above_hull_meV_per_atom": 29, "magnetic_order": "none"}, "notes_on_the_results": {"notes": ["The electrons' response keeps r²SCAN's own gap, which is about 2.2 eV on its k-mesh, though a mesh can miss the band edges. The cell is clamped, as above its acoustic resonances, so the part that a piezoelectric strain adds is left out.", "The product n³r is largest for about the same light and field as r.", "The ratio of n³r to the clamped permittivity along the field is largest for about the same light and field as r."]}, "run_times": {"this_property": ["r²SCAN DFPT Raman tensors and χ⁽²⁾ with their ground state (8 atoms, 4×4×4 k-mesh, 6×6×6 k-mesh for the density and further k-points of its own for the field's response): 1.9 min on 16 vCPUs (AMD EPYC).", "r²SCAN DFPT Γ-point phonons, permittivity and Born charges with their ground state (8 atoms, 75 k-points, further k-points of its own for the field's response): 23 s on 16 vCPUs (AMD EPYC).", "Together these used 36 vCPU-minutes."]}}